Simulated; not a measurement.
{"formula": "Pb2O3", "space_group": "P2_1/c", "property": "Seebeck coefficient against doping and temperature", "of": {"carriers": "electrons"}, "method": {"name": "Boltzmann equation at a constant relaxation time, on HSE06's bands with spin–orbit coupling, as our own script fitted them to its levels and r²SCAN's", "program": "The DFT code and BoltzTraP2 26.3.1"}, "notes": ["BoltzTraP2 interpolated the bands from 281 k-points that symmetry leaves distinct, and misses further points near the edges by about 1 meV.", "Each mass is that of one parabolic band with as many electrons and the same conductivity or Seebeck coefficient.", "The values without an axis are for grains of all orientations side by side. In so low a symmetry the axes are the conductivity's principal ones, which are found anew at each doping and temperature.", "While one sign of carrier conducts, the coefficient depends on how the relaxation time changes with energy, and not on its length. The second set of values has scattering in proportion to the density of states, which in doped crystals missed measurements by more, nearly always falling short, and sometimes had the wrong sign.", "The highest power factor is sought among the dopings of 10¹⁷ to 10²¹ per cm³ that give the coefficient the carriers' own sign, and leave the Fermi level within 0.5 eV of the gap.", "Doping only moves the Fermi level in the static crystal's bands, which is crude at 10²¹ per cm³. Phonon drag and polarons are left out, and whether the crystal can be so doped or so heated isn't calculated.", "The remaining notes are on the crystal's structure and ground state.", "The gap in r²SCAN is typically 20 to 30% too narrow, by our tests."], "caution": "Some of these results are doubtful; see the notes after them.", "structure": {"cell": {"a": 7.601, "b": 5.673, "c": 7.879, "beta": 113.02}, "sites": [["Pb", "4e", 0.0871, 0.2457, 0.1165], ["Pb", "4e", 0.3876, 0.7423, 0.8499], ["O", "4e", 0.0629, 0.0697, 0.3584], ["O", "4e", 0.1907, 0.5899, 0.551], ["O", "4e", 0.3677, 0.1272, 0.7621]], "relaxed_in": "r²SCAN", "starting_structure": "a calculated one from the Materials Project"}, "values": {"net_doping_per_cm3": [1e+18, 1e+19, 1e+20, 1e+21], "seebeck_coefficient_microvolt_per_K": {"300 K": [-597, -399, -207, -51], "600 K": [-671, -473, -276, -89], "900 K": [-707, -508, -310, -115]}, "seebeck_coefficient_with_scattering_by_density_of_states_microvolt_per_K": {"300 K": [-554, -358, -177, -38], "600 K": [-643, -445, -251, -78], "900 K": [-687, -489, -292, -108]}, "seebeck_coefficient_by_axis_microvolt_per_K": {"best conducting": {"300 K": [-587, -389, -198, -42], "600 K": [-656, -458, -261, -73], "900 K": [-688, -490, -292, -94]}, "second": {"300 K": [-633, -434, -237, -63], "600 K": [-699, -501, -302, -110], "900 K": [-735, -537, -338, -141]}, "third": {"300 K": [-594, -397, -212, -70], "600 K": [-694, -496, -300, -112], "900 K": [-731, -533, -334, -130]}}, "conductivity_over_relaxation_time_1e18_per_ohm_m_s": {"300 K": [0.023, 0.23, 2.3, 23], "600 K": [0.023, 0.23, 2.3, 22], "900 K": [0.022, 0.22, 2.2, 21]}, "conductivity_over_relaxation_time_by_axis_1e18_per_ohm_m_s": {"best conducting": {"300 K": [0.049, 0.49, 4.8, 40], "600 K": [0.044, 0.44, 4.4, 37], "900 K": [0.04, 0.4, 3.9, 33]}, "second": {"300 K": [0.014, 0.14, 1.5, 22], "600 K": [0.018, 0.18, 1.9, 22], "900 K": [0.02, 0.2, 2.0, 22]}, "third": {"300 K": [0.0056, 0.056, 0.54, 7.2], "600 K": [0.0061, 0.061, 0.62, 7.4], "900 K": [0.0067, 0.067, 0.68, 7.4]}}, "fermi_level_above_the_conduction_band_bottom_eV": {"300 K": [-0.11, -0.05, 0.02, 0.17], "600 K": [-0.28, -0.16, -0.03, 0.17], "900 K": [-0.46, -0.28, -0.1, 0.15]}, "conductivity_mass_in_electron_masses": {"300 K": [1.2, 1.2, 1.2, 1.2], "600 K": [1.2, 1.2, 1.2, 1.3], "900 K": [1.3, 1.3, 1.3, 1.4]}, "seebeck_mass_in_electron_masses": {"300 K": [2.2, 2.2, 2.2, 1.7], "600 K": [2.0, 2.0, 1.9, 1.6], "900 K": [1.7, 1.7, 1.7, 1.4]}, "highest_power_factor_over_relaxation_time_1e10_W_per_m_K2_s": {"300 K": 11, "600 K": 23, "900 K": 32}, "doping_at_that_power_factor_per_cm3": {"300 K": 2e+20, "600 K": 4e+20, "900 K": 5e+20}, "seebeck_coefficient_at_that_power_factor_microvolt_per_K": {"300 K": -148, "600 K": -164, "900 K": -176}, "gap_of_these_bands_eV": 1.97}, "ground_state": {"method": "r²SCAN", "program": "dft", "energy_above_hull_meV_per_atom": 9, "magnetic_order": "none"}, "notes_on_the_results": {"notes": ["The bands are r²SCAN's, corrected by a fit to HSE06's own levels at 38 k-points. Near the edges the fit misses a point that is left out of it by about 5 meV, on average.", "The bands have a gap of 1.97 eV, against a gap of 1.39 eV in r²SCAN with spin–orbit coupling.", "Within 0.3 eV of their bottom, the conduction bands have minima at the zone-boundary point k = (0.5, 0, 0) (one valley). Here k is in the reciprocal axes of the conventional cell. Valleys with a barrier of under 15 meV between them count as one.", "The remaining notes are on the crystal's structure and ground state.", "Learned potentials relaxed some other structures of this formula and put them higher, and DFT didn't calculate them, so one may still be lower."], "on_the_method": {"known_error": "In our only tests with gaps over 1 eV in r²SCAN, on three oxides and TiCoSb, whose gaps reach 2.2 eV, it fell short of all 14 measured coefficients, typically by a third."}}, "run_times": {"this_property": ["r²SCAN+SOC single point with band energies, 7 runs (20 atoms, 36 k-points): from 18 s (bands at 8 k-points) to 49 s (bands at 74 k-points) on 16 vCPUs (AMD EPYC), summing to 4.0 min.", "Gaussian-process model of a hybrid's correction to the bands, 3 runs: 2 to 3 s each on 4 vCPUs (AMD EPYC), summing to 7 s.", "HSE06+SOC single point with band energies, 4 runs (20 atoms, 18 k-points, light settings): from 73 s (bands at 6 k-points) to 98 s (bands at 9 k-points) on 32 vCPUs (AMD EPYC), summing to 5.9 min.", "BoltzTraP2, band interpolation and Boltzmann transport (20 atoms, 6 bands, 281 irreducible k-points): 6 s on 4 vCPUs (AMD EPYC).", "BoltzTraP2, band interpolation and search for valleys (20 atoms, 6 bands, 281 irreducible k-points): 4 s on 4 vCPUs (AMD EPYC).", "Together these used 4.2 vCPU-hours."]}}